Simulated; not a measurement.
{"property": "capture of carriers at a defect's level", "host": "rutile GeO₂", "formula": "GeO2", "space_group": "P4_2/mnm", "defect": "Tc on a site of Ge", "symbol": "Tc_Ge", "level": "(+2/+1)", "series": ["Capture at the levels of Tc_Ge in rutile GeO₂", "Capture at the (+2/+1) level of Tc_Ge in rutile GeO₂, alone and with a neighbouring defect", "Capture at the (+2/+1) level of defects on a site of Ge in rutile GeO₂", "Capture at the (+2/+1) level of Tc on a cation's site, in several hosts"], "method": "Every value is calculated by DFT, and not measured, in our plane-wave PAW DFT code. Each is under its method's name: the screened hybrid HSE06; DD-r²SCAN, which is r²SCAN with a share of 1/ε∞ = 0.249 of unscreened exact exchange; the middle-range hybrid HISS; or plain r²SCAN, whose gap is too narrow. The cell has 144 sites, on r²SCAN's lattice, with one mean-value k-point and smooth cutoffs centred on 510 eV (HSE06 and HISS) and 540 eV (DD-r²SCAN and r²SCAN). Each charge's start came from a search of many sites, shapes and spins in r²SCAN and HSE06. HSE06 relaxed those starts. To find two states that a downhill path joins, one charge's structure is then given the other charge and relaxed. Each method relaxed both states at those spins, and followed each along the line through the minima, with closed shells kept unpolarised. Lower electronic states were searched for at both minima's structures, and not at the other points. The points take a looser SCF tolerance than the default, which moved a test's energy by under 0.2 meV. Where the carrier leaves its orbital on the defect, the difference of the two curves is extended as a straight line. Levels have Kumagai and Oba's correction (Phys. Rev. B 89, 195205), and count from that method's own band edges. The ions beyond the cell are added, as a second vibration that a point charge displaces, to the relaxation energies, Huang–Rhys factors, light, barriers and cross-sections. Cross-sections follow Alkauskas, Yan and Van de Walle (Phys. Rev. B 90, 075202), on each method's anharmonic curves. All take HSE06's electron–phonon coupling with the bands within 26 meV of the edge, uncorrected for the cell's charge, and a point charge's Sommerfeld factor at HSE06's harmonic mean mass. That analysis is by our own code. There is no spin–orbit coupling, dispersion term, vibrational entropy or narrowing of the gap by vibrations.", "lab_check": {"result": "This kind missed most of the marks that were set before it was compared with measurements. Only its levels passed. The figures are HSE06's, mostly for Si, Ge and GaN, and no gate oxide or silicon nitride was checked.", "levels": "Passed in HSE06 and DD-r²SCAN, and missed in the other two. 55 of 57 were found, and missed by 0.13 eV on average (10% of the gap), and by up to 0.67. DD-r²SCAN's missed by 0.13, HISS's by 0.18 and r²SCAN's by 0.28. Differences within a host missed by 0.14 eV, which is 90% of their mean size, though those over 0.2 eV had the right sign in 93% of pairs. The only three in oxides (Ga₂O₃ and ZnO) were all about 0.4 eV too shallow (34 to 71% of their depth). HSE06's gaps of GaN and AlN are 8% too narrow, and the other hybrids' 5 to 16% too wide. Oxides' gaps may be further off.", "relaxation_energies": "Missed. 20 were too large by 0.17 eV on average (53% of the measured mean), as an offset and not a factor, and the other hybrids' were larger still. In GaN about 0.07 eV of that comes from how the measured ones are defined. Changes within a host were good to 28%, and those over 0.1 eV had the right sign in 96% of pairs. Ten phonon energies were 37% too low, largely as they leave out the ions beyond the cell.", "light": "Missed. All 16 energies were too low, by 0.45 eV on average (17%; DD-r²SCAN's missed by 12% and HISS's by 11%) and by up to 1.3 in ZnO, though changes over 0.2 eV within a host all had the right sign. Ten widths in GaN were within 11% on average, but their order was unreliable.", "cross_sections": "Missed badly. 30 of 44 got a value. The 16 that release under three times their relaxation energy were off by a median factor of 10, and by up to 10⁵. The other 14 were off by a median factor of about 6,000, and by up to 10¹⁰ or more, nearly all too low, as were all 7 at attractive centres.", "barriers": "Missed. The cross-sections' own had a value for only 11, which missed by 0.02 eV on average, or as much as their size. Of the 16 classical barriers on the curves, 8 were under 0.1 eV, and the rest were 0.12 to 2.3 eV. So a high barrier or a small cross-section here doesn't show that the real capture is slow."}, "known_error": "A random sample, of 69 levels of 25 defects, was repeated in HSE06 in a cell about twice as large, at one k-point. In gaps over 2 eV the levels moved by 0.3% of the gap on average, the relaxation energies by 1.5% of their mean and the barriers by 5% of theirs. In narrower gaps those were 1.3%, 7% and 27%, the last mostly in a few cases. Cross-sections typically moved under twofold, but at worst by over 10⁵ (in Ge). By the later, fuller set of those repeats, about one in nine distances between the minima, and one in seven Huang–Rhys factors, moved by 10% or more. Searching 26 crossings in all coordinates changed their barriers by about 20% of their mean, and lowered 5 by over 0.1 eV. In a small cell, VASP's HSE06 repeated 172 sums of the two relaxation energies to 0.3% of their mean in the wider gaps, and to 0.5% in the narrower. In one more it ended in another electronic state, and was 55% higher. A barrier that rests on an extended curve is rough. Searching 47 defects again, with three times the random moves, found a state that was over 0.1 eV lower at 5 of their 154 stable charges (3%), all in oxides.", "definitions": "Q is the mass-weighted distance along the straight line from the higher charge's minimum (x = 0) to the lower's (x = 1). A charge's relaxation energy is its energy at the other's structure above its own minimum. Its phonon energy is from the cell's curvature along Q about that minimum, and its Huang–Rhys factor counts the phonons in its relaxation. A barrier on the curves is the least classical energy at which the two states meet, with the carrier at its band's edge. Tunnelling or a crossing off the line can make a real activation energy far lower, and a repulsive centre's field adds to it. Marcus's is (released − λ)²/4λ, for the mean relaxation energy λ, where the two are within twofold. A capture is inverted if it releases more than the final charge's relaxation energy. Light's energies are vertical ones, between the level and that band's edge. They're given where they lie in the gap and both charges keep the carrier on the defect, and don't show that it glows. A width is at half height, for a Gaussian. It takes one vibration along the line for all those in the cell, and so is narrower than they would give wherever soft and stiff ones both take part. A cross-section is for direct capture by many phonons alone, into one final structure, and is the coefficient over √(3kT/m), with the density-of-states mass. It leaves out capture through excited or hydrogen-like states, other vibrations, Auger capture and light, so a real one can be far larger. The carrier is taken to be in its band, though many oxides trap holes by themselves. A host's atom between the sites, with an empty site beside it, has sometimes just swung aside by about 1 Å, with its bonds whole. A small v is a vacancy.", "band_gap_eV": {"HSE06": 3.77, "DD-r²SCAN": 5.0, "HISS": 5.04, "r²SCAN": 2.5}, "level_above_valence_band_eV": {"HSE06": 0.57, "DD-r²SCAN": 0.87, "HISS": 0.73, "r²SCAN": 0.05}, "distance_between_the_minima_u½Å": {"HSE06": 0.97, "DD-r²SCAN": 1.04, "HISS": 1.08, "r²SCAN": 0.8}, "longest_move_of_an_atom_Å": {"HSE06": 0.07, "DD-r²SCAN": 0.07, "HISS": 0.08, "r²SCAN": 0.04}, "part_of_each_relaxation_energy_from_ions_beyond_the_cell_eV": 0.32, "states": [{"charge": 2, "net_spin_μB": 1, "structure_in_HSE06": "One Tc lies on a 6-fold site of Ge, with 6 O at 1.88 Å.", "relaxation_energy_eV": {"HSE06": 0.78, "DD-r²SCAN": 0.84, "HISS": 0.89, "r²SCAN": 0.65}, "phonon_energy_meV": {"HSE06": 64, "DD-r²SCAN": 64, "HISS": 65, "r²SCAN": 66}, "Huang_Rhys_factor": {"HSE06": 11.0, "DD-r²SCAN": 12.0, "HISS": 12.0, "r²SCAN": 8.5}}, {"charge": 1, "net_spin_μB": 2, "structure_in_HSE06": "One Tc lies on a 6-fold site of Ge, with 6 O at 1.90 to 1.95 Å.", "relaxation_energy_eV": {"HSE06": 0.79, "DD-r²SCAN": 0.83, "HISS": 0.89, "r²SCAN": 0.69}, "phonon_energy_meV": {"HSE06": 65, "DD-r²SCAN": 65, "HISS": 66, "r²SCAN": 69}, "Huang_Rhys_factor": {"HSE06": 11.0, "DD-r²SCAN": 11.0, "HISS": 12.0, "r²SCAN": 8.9}}], "electron_capture": {"reaction": "Tc_Ge(+2) + e⁻ → Tc_Ge(+1)", "centre": "attractive", "energy_released_eV": {"HSE06": 3.2, "DD-r²SCAN": 4.13, "HISS": 4.31, "r²SCAN": 2.45}, "barrier_rests_on_an_extended_curve_in": "HSE06, DD-r²SCAN and HISS", "barrier_on_the_curves_eV": {"DD-r²SCAN": "over 2.5", "HISS": "over 2.5"}, "Marcus's_barrier_eV": {"HSE06": 1.86, "DD-r²SCAN": "over 2.5", "HISS": "over 2.5", "r²SCAN": 1.18}, "emitted_light_eV": {"HSE06": 2.42, "DD-r²SCAN": 3.3, "HISS": 3.42, "r²SCAN": 1.76}, "its_width_at_0_K_eV": {"HSE06": 0.57, "DD-r²SCAN": 0.57, "HISS": 0.58, "r²SCAN": 0.56}, "absorbed_light_that_frees_the_carrier_eV": {"DD-r²SCAN": 4.97}, "doubts_on_the_cross_section": "In HSE06 the capture releases over three times its relaxation energy, where one vibration gives far too little, and other routes usually take over. The coupling along the line is very weak, as it is where symmetry forbids it, so other vibrations, or a band just past the edge, may carry the capture. An attractive centre often captures much faster through its hydrogen-like states.", "direct_multiphonon_cross_section_at_300_K_cm²": {"HSE06": "under 1e-24", "DD-r²SCAN": "under 1e-24", "HISS": "under 1e-24", "r²SCAN": "under 1e-24"}, "in_HSE06": {"coupling_eV_per_u½Å": 0.0, "coupling_taken_at": "Tc_Ge(+1)", "Sommerfeld_factor_at_300_K": 13.0}}, "hole_capture": {"reaction": "Tc_Ge(+1) + h⁺ → Tc_Ge(+2)", "centre": "repulsive", "energy_released_eV": {"HSE06": 0.57, "DD-r²SCAN": 0.87, "HISS": 0.73, "r²SCAN": 0.05}, "barrier_on_the_curves_eV": {"HSE06": 0.01, "DD-r²SCAN": 0.0, "HISS": 0.01}, "Marcus's_barrier_eV": {"HSE06": 0.01, "DD-r²SCAN": 0.0, "HISS": 0.01, "r²SCAN": 0.14}, "absorbed_light_that_frees_the_carrier_eV": {"HSE06": 1.36, "DD-r²SCAN": 1.7, "HISS": 1.62, "r²SCAN": 0.74}, "direct_multiphonon_cross_section_at_300_K_cm²": {"HSE06": 8.8e-19, "DD-r²SCAN": 1.6e-18, "HISS": 1.3e-18, "r²SCAN": 7.1e-21}, "its_range_among_the_hybrids_in_decades": 0.3, "in_HSE06": {"coupling_eV_per_u½Å": 0.019, "coupling_taken_at": "Tc_Ge(+2)", "Sommerfeld_factor_at_300_K": 0.0022, "coefficient_at_300_K_cm³_per_s": 9e-12, "cross_section_cm²": {"150 K": 1.5e-19, "450 K": 1.9e-18}, "its_activation_energy_near_300_K_eV": 0.05}}, "agreement_between_methods": {"the_level_lies": {"in the gap's lower half": "HSE06, DD-r²SCAN, HISS and r²SCAN"}, "the_lower_barrier_on_the_curves_is": {"the hole's": "HSE06, DD-r²SCAN, HISS and r²SCAN"}, "the_electron's_capture_is": {"inverted": "HSE06, DD-r²SCAN, HISS and r²SCAN"}, "the_hole's_capture_is": {"not inverted": "HSE06, HISS and r²SCAN", "inverted": "DD-r²SCAN"}, "range_of_λ_among_the_hybrids_as_percent_of_its_mean": 13}, "atoms_in_HSE06": {"orbital_that_takes_the_carrier": "By Löwdin's projections at x = 0.5 and one k-point, which can make like atoms differ, it has 52% on Tc1 (mostly d), 10% on O5 (mostly p), 10% on O3 (mostly p), 5% on O4 (mostly p) and 5% on O6 (mostly p), and 1% on the half of the atoms that is furthest from the defect.", "bonds_and_near_distances_that_change_most_Å_from_+2_to_+1": ["Ge3–O3 1.991 → 1.916", "Ge4–O5 1.991 → 1.916", "O3–Tc1 1.884 → 1.950", "O5–Tc1 1.884 → 1.950", "O5–Ge2 1.924 → 1.874", "O3–Ge1 1.924 → 1.874"], "columns": "atom | place at x = 0, in Å from the defect's middle | move to x = 1, in Å | moments at x = 0 and 1, in μB | Bader charges likewise", "nearest_atoms": ["Tc1 | 0.00 0.00 0.00 | 0.00 0.00 0.00 | 0.84 1.55 | 2.70 2.52", "O1 | 1.33 1.33 0.00 | 0.03 0.03 0.00 | -0.01 0.02 | -1.15 -1.20", "O2 | -1.33 -1.33 0.00 | -0.03 -0.03 0.00 | -0.01 0.02 | -1.15 -1.20", "O3 | -0.85 0.85 -1.45 | -0.03 0.03 -0.05 | 0.02 0.10 | -1.13 -1.22", "O4 | 0.85 -0.85 -1.45 | 0.01 -0.01 -0.01 | 0.02 0.03 | -1.13 -1.17", "O5 | 0.85 -0.85 1.45 | 0.03 -0.03 0.05 | 0.02 0.10 | -1.13 -1.22", "O6 | -0.85 0.85 1.45 | -0.01 0.01 0.01 | 0.02 0.03 | -1.13 -1.17", "Ge1 | 0.00 0.00 -2.96 | -0.02 0.02 0.02 | 0.02 0.02 | 2.63 2.63", "Ge2 | 0.00 0.00 2.96 | 0.02 -0.02 -0.02 | 0.02 0.02 | 2.63 2.63", "Ge3 | -2.26 2.26 -1.44 | 0.03 -0.03 -0.01 | 0.01 0.01 | 2.63 2.64", "Ge4 | 2.26 -2.26 1.44 | -0.03 0.03 0.01 | 0.01 0.01 | 2.63 2.64"]}, "curves_in_HSE06": {"columns": "x | Q in u½Å | the cell's energy in eV above its own minimum, of Tc_Ge(+2) | of Tc_Ge(+1). Brackets mark a point that the curve leaves out, as one charge's electrons are changing their state there or before it, and a dash one that wasn't obtained.", "points": ["-2.30 | -2.23 | 2.609 | (5.096)", "-1.70 | -1.65 | 1.407 | (3.369)", "-1.12 | -1.09 | 0.605 | 2.062", "-0.55 | -0.53 | 0.143 | 1.096", "0.00 | 0.00 | 0.000 | 0.462", "0.25 | 0.24 | 0.029 | 0.262", "0.50 | 0.48 | 0.116 | 0.118", "0.75 | 0.73 | 0.260 | 0.030", "1.00 | 0.97 | 0.460 | 0.000", "1.55 | 1.50 | 1.087 | 0.143", "2.11 | 2.05 | (1.594) | 0.603", "2.69 | 2.61 | – | 1.402", "3.30 | 3.20 | – | 2.602"]}, "host_crystal": {"primitive_cell_Å": ["0.0000 0.0000 2.8701", "4.4116 0.0000 0.0000", "0.0000 4.4116 0.0000"], "supercell_matrix": [[3, 0, 2], [-3, 2, 0], [-3, 0, 2]], "nearest_image_Å": 12.3, "means_over_directions_in_r²SCAN": {"optical_permittivity": 4.02, "static_permittivity": 13.1, "mean_longitudinal_optical_phonon_meV": 91}, "masses_of_one_band_and_valley_in_HSE06": {"electron": {"density_of_states": 0.27, "harmonic_mean": 0.27}, "hole": {"density_of_states": 1.3, "harmonic_mean": 1.3}}}, "run_times": ["HSE06 relaxation and search for lower electronic states in our DFT code, 3 runs (144 atoms): 21 to 41 s each on one H100.", "HSE06 in our DFT code: both charges' relaxations, the points of both curves, and the searches for lower electronic states (144 atoms): 208 s on one H100.", "HSE06 relaxation of the perfect supercell, and band edges in the primitive cell, in our DFT code (144 atoms): 15 s on one H100.", "HSE06 electron–phonon couplings with the band edges in our DFT code (144 atoms): 140 s on one H100.", "DD-r²SCAN in our DFT code: both charges' relaxations, the points of both curves, and the searches for lower electronic states (144 atoms): 265 s on one H100.", "DD-r²SCAN relaxation of the perfect supercell, and band edges in the primitive cell, in our DFT code (144 atoms): 16 s on one H100.", "HISS in our DFT code: both charges' relaxations, the points of both curves, and the searches for lower electronic states (144 atoms): 249 s on one H100.", "HISS relaxation of the perfect supercell, and band edges in the primitive cell, in our DFT code (144 atoms): 26 s on one H100.", "r²SCAN in our DFT code: both charges' relaxations, the points of both curves, and the searches for lower electronic states (144 atoms): 858 s on 32 vCPUs (AMD EPYC 9755).", "r²SCAN relaxation of the perfect supercell, and band edges in the primitive cell, in our DFT code (144 atoms): 33 s on 32 vCPUs (Intel Xeon)."]}